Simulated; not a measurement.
{"formula": "Na(CH4ON2)Cl·H2O", "space_group": "C2", "property": "refractive index and optical absorption", "method": {"name": "r²SCAN+rVV10 by independent particles, moved to HSE06's gap, without excitons, local fields, phonons or spin–orbit coupling", "program": "dft", "known_error": "In our tests on 54 crystals with direct gaps over 1.2 eV, it missed the refractive index measured below the gap by 3% on average, while Abbe numbers were about a quarter too high, and absorption near the edge was often only half the measured."}, "notes": ["Local fields would lower the index and the absorption most for light polarised perpendicular to its chains.", "The onsets share the error of HSE06's gap. In our tests on 19 crystals other than halides to which it gave over 6 eV, HSE06 missed the measured gap, mostly an edge of absorption, by 0.65 eV on average, and was usually too narrow.", "The remaining notes are on the crystal's structure and ground state.", "The gap in r²SCAN+rVV10 is typically 20 to 30% too narrow, by our tests."], "values": {"refractive_index_at_long_wavelengths": 1.54, "electronic_permittivity": 2.37, "refractive_index_at_589_nm": 1.55, "refractive_index_at_589_nm_by_polarisation": {"at 7° from c": 1.51, "along b": 1.54, "nearly perpendicular to the bc plane": 1.61}, "birefringence_at_long_wavelengths": 0.09, "birefringence_at_589_nm": 0.092, "abbe_number": 54, "onset_of_direct_absorption_at_1_per_μm_eV": 7.13, "onset_above_band_gap_eV": 0.57, "onset_of_direct_absorption_at_10_per_μm_eV": 7.52, "direct_absorption_at_589_nm_per_μm": 0, "efficiency_of_an_ideal_solar_cell_0.5_μm_thick_by_direct_absorption_percent": 0.0}, "structure": {"cell": {"a": 18.275, "b": 5.074, "c": 6.353, "beta": 109.27}, "sites": [["Na", "4c", 0, 0, 0.2379], ["C", "4c", 0.1622, 0.7943, 0.1704], ["O", "2a", 0, 0.3517, 0], ["O", "2b", 0, 0.6836, 0.5], ["O", "4c", 0.0895, 0.8001, 0.0839], ["N", "4c", 0.1976, 0.6233, 0.3338], ["N", "4c", 0.2073, 0.963, 0.105], ["H", "4c", 0.0433, 0.4763, 0.0413], ["H", "4c", 0.0441, 0.563, 0.5461], ["H", "4c", 0.165, 0.4971, 0.389], ["H", "4c", 0.1823, 0.0683, 0.9642], ["H", "4c", 0.2559, 0.6006, 0.3861], ["H", "4c", 0.2343, 0.4527, 0.8289], ["Cl", "4c", 0.117, 0.2161, 0.6066]], "relaxed_in": "r²SCAN+rVV10", "starting_structure": "a measured one from the Crystallography Open Database"}, "ground_state": {"method": "r²SCAN+rVV10", "program": "dft", "energy_above_hull_meV_per_atom": 20, "magnetic_order": "none"}, "notes_on_the_results": {"notes": ["Every transition is moved up by 1.07 eV, which makes the least direct gap 6.76 eV, as in HSE06. The band gap in HSE06 is 6.57 eV, and without phonons nothing is absorbed between the two.", "The transition across r²SCAN+rVV10's least direct gap, at Γ, is forbidden or nearly so: its Kane energy 2|p|²/m is under 0.01 eV. The first transition at that point whose mean Kane energy is 1 eV or more lies 0.34 eV higher.", "Direct absorption that is under 1 per μm, but can still matter in a thick piece, begins at the least direct gap of 6.76 eV.", "Some polarisation reaches 1 per μm at 7.10 eV, and at 7.26 eV all of them do, a spread of 0.17 eV. The first polarisation lies along b and the last nearly perpendicular to the bc plane, 90° apart.", "Up to 14 eV, the mean ε₂, smoothed, has peaks of 2.5 at 7.7 eV, 3.0 at 8.3 eV, 2.7 at 10.7 eV and 2.7 at 11.6 eV.", "The remaining notes are on the crystal's structure and ground state.", "Its volume ends 6% smaller than in the measured structure from which it began. The calculation leaves out thermal and zero-point expansion."]}, "run_times": {"this_property": ["HSE06 single point with band energies (26 atoms, 30 k-points, bands at 4 k-points): 30 s on 16 vCPUs (AMD EPYC).", "r²SCAN+rVV10 single point with independent-particle optics, 2 runs (26 atoms, 72 k-points): 20 s (1 k-point for the optics, 48 empty bands) and 1.8 min (70 empty bands) on 16 vCPUs (AMD EPYC).", "Together these used 43 vCPU-minutes."]}}